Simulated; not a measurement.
{"material": "amorphous La₀.₆Hf₀.₄O₁.₇ on GaN", "family": "amorphous insulators on GaN and silicon carbide", "design": {"channel": "GaN", "host": "La", "guest": "Hf", "share": 0.4, "nitrogen": 0}, "what": "one periodic stack of amorphous La₀.₆Hf₀.₄O₁.₇ and GaN(0001), with two interfaces", "formula": "Ga120Hf15La22H18N120O72", "method": "Quenched from the melt with the learned potential PET-MAD, and partly relaxed in r²SCAN with the channel's inner planes held. The barriers use this stack's line-up, HSE06 edges for the channel, and dielectric-dependent PBE0 edges for the vibrating glass. The channel is two mirrored halves, whose backs are capped with hydrogen and face each other across a gap.", "check_against_measurements": {"summary": "Barriers for holes were compared with 18 photoemission values from three groups, mostly of simple oxides on GaN. A change of insulator within one group's values was 0.63 eV off, against 1.03 eV for predicting no change, but among the metal oxides alone it was hardly better than predicting no change. Barriers for electrons failed the same check (1.6 eV off, no better than no change), and oxynitrides, the interface's own dipole and the other properties are unchecked.", "properties": {"barrier for holes": {"bar": "missed, with an error in a change of 0.63 eV, where 0.5 was allowed and predicting no change gives 1.03", "least_change_taken_as_resolved": "0.65 eV"}}, "failed": {"barrier for electrons": "an error in a change of 1.63 eV, against a bar of 0.50 and 1.60 for predicting no change"}}, "known_limit": "Against 12 measured cases on GaN and SiC, ten of this method's conduction edges were within about 0.8 eV, as often high as low. MgO's was about 3 eV too low, and that of an oxide of Al and Ti 1.5 eV too high. So a change in the barrier for electrons between insulators was no better than predicting none.", "caveats": ["By our own rule, a cell is partly crystallised if its cations' strongest Bragg peak is over half a perfect crystal's. Glassy ones have 0.15 to 0.4 of it, and some lie between.", "The hybrid's gaps of these glasses can miss those of real films by about 2 eV either way. Silica's is 9.9 eV against a measured 8.9 (Afanas'ev and Stesmans, 2000), and MgO's barriers on GaN are 2.3 eV for holes and 0.1 for electrons, against a measured 1.2 and 2.8 (Supardan and colleagues, 2019)."], "against_photoemission": "This very pair wasn't compared. In the check's La₂O₃ on GaN, the barrier for holes is 0.97 eV below one group's measured value. This design may miss by another amount.", "quench_ps": 13.8, "partly_crystallised": false, "strongest_bragg_peak_of_the_cations": 0.354, "barriers_ev": {"electrons": 1.571, "holes": 0.943}, "r2scan_gap_at_one_k_point_ev": 2.117, "largest_force_left_ev_angstrom": 0.099, "structure_from_learned_potential": {"lattice_angstrom": [[9.567, 5.524, 0.0], [-9.567, 5.524, 0.0], [0.0, 0.0, 46.114]], "sites_fractional": [["Ga", 0.9984, 0.5068, 0.6084], ["Ga", 0.1664, 0.8293, 0.5949], ["Ga", 0.0121, 0.0037, 0.6083], ["Ga", 0.1664, 0.3343, 0.6078], ["Ga", 0.3352, 0.6651, 0.6067], ["Ga", 0.3376, 0.1663, 0.6069], ["Ga", 0.4954, 0.4953, 0.6114], ["Ga", 0.6646, 0.8297, 0.6099], ["Ga", 0.4976, 0.9952, 0.609], ["Ga", 0.6683, 0.3437, 0.6098], ["Ga", 0.8351, 0.6694, 0.6099], ["Ga", 0.8335, 0.1707, 0.6092], ["N", 0.1691, 0.6638, 0.5921], ["N", 0.3348, 0.9984, 0.5929], ["N", 0.1718, 0.1702, 0.5937], ["N", 0.3342, 0.4986, 0.5943], ["N", 0.5022, 0.8334, 0.594], ["N", 0.5001, 0.3345, 0.5944], ["N", 0.6637, 0.6634, 0.5959], ["N", 0.8372, 0.9997, 0.5969], ["N", 0.6633, 0.1682, 0.5962], ["N", 0.8341, 0.5053, 0.5941], ["N", 0.0003, 0.8337, 0.5931], ["N", 0.9994, 0.3376, 0.5951], ["Ga", 0.1669, 0.6622, 0.5499], ["Ga", 0.3374, 0.0036, 0.5502], ["Ga", 0.1674, 0.1675, 0.5518], ["Ga", 0.3344, 0.4991, 0.5522], ["Ga", 0.5009, 0.8336, 0.552], ["Ga", 0.5011, 0.335, 0.5524], ["Ga", 0.6652, 0.6655, 0.5533], ["Ga", 0.8331, 0.9998, 0.5532], ["Ga", 0.6666, 0.1678, 0.5531], ["Ga", 0.833, 0.5006, 0.5523], ["Ga", 0.9957, 0.833, 0.5505], ["Ga", 0.9998, 0.3336, 0.5525], ["N", 0.0, 0.5, 0.5382], ["N", 0.1667, 0.8333, 0.5382], ["N", 0.0, 0.0, 0.5382], ["N", 0.1667, 0.3333, 0.5382], ["N", 0.3333, 0.6667, 0.5382], ["N", 0.3333, 0.1667, 0.5382], ["N", 0.5, 0.5, 0.5382], ["N", 0.6667, 0.8333, 0.5382], ["N", 0.5, 0.0, 0.5382], ["N", 0.6667, 0.3333, 0.5382], ["N", 0.8333, 0.6667, 0.5382], ["N", 0.8333, 0.1667, 0.5382], ["Ga", 0.0, 0.5, 0.4958], ["Ga", 0.1667, 0.8333, 0.4958], ["Ga", 0.0, 0.0, 0.4958], ["Ga", 0.1667, 0.3333, 0.4958], ["Ga", 0.3333, 0.6667, 0.4958], ["Ga", 0.3333, 0.1667, 0.4958], ["Ga", 0.5, 0.5, 0.4958], ["Ga", 0.6667, 0.8333, 0.4958], ["Ga", 0.5, 0.0, 0.4958], ["Ga", 0.6667, 0.3333, 0.4958], ["Ga", 0.8333, 0.6667, 0.4958], ["Ga", 0.8333, 0.1667, 0.4958], ["N", 0.1667, 0.6667, 0.4819], ["N", 0.3333, 1.0, 0.4819], ["N", 0.1667, 0.1667, 0.4819], ["N", 0.3333, 0.5, 0.4819], ["N", 0.5, 0.8333, 0.4819], ["N", 0.5, 0.3333, 0.4819], ["N", 0.6667, 0.6667, 0.4819], ["N", 0.8333, 1.0, 0.4819], ["N", 0.6667, 0.1667, 0.4819], ["N", 0.8333, 0.5, 0.4819], ["N", 0.0, 0.8333, 0.4819], ["N", 1.0, 0.3333, 0.4819], ["Ga", 0.1667, 0.6667, 0.4395], ["Ga", 0.3333, 1.0, 0.4395], ["Ga", 0.1667, 0.1667, 0.4395], ["Ga", 0.3333, 0.5, 0.4395], ["Ga", 0.5, 0.8333, 0.4395], ["Ga", 0.5, 0.3333, 0.4395], ["Ga", 0.6667, 0.6667, 0.4395], ["Ga", 0.8333, 1.0, 0.4395], ["Ga", 0.6667, 0.1667, 0.4395], ["Ga", 0.8333, 0.5, 0.4395], ["Ga", 0.0, 0.8333, 0.4395], ["Ga", 1.0, 0.3333, 0.4395], ["N", 0.0, 0.5, 0.4256], ["N", 0.1667, 0.8333, 0.4256], ["N", 0.0, 0.0, 0.4256], ["N", 0.1667, 0.3333, 0.4256], ["N", 0.3333, 0.6667, 0.4256], ["N", 0.3333, 0.1667, 0.4256], ["N", 0.5, 0.5, 0.4256], ["N", 0.6667, 0.8333, 0.4256], ["N", 0.5, 0.0, 0.4256], ["N", 0.6667, 0.3333, 0.4256], ["N", 0.8333, 0.6667, 0.4256], ["N", 0.8333, 0.1667, 0.4256], ["Ga", 0.0, 0.5, 0.3832], ["Ga", 0.1667, 0.8333, 0.3832], ["Ga", 0.0, 0.0, 0.3832], ["Ga", 0.1667, 0.3333, 0.3832], ["Ga", 0.3333, 0.6667, 0.3832], ["Ga", 0.3333, 0.1667, 0.3832], ["Ga", 0.5, 0.5, 0.3832], ["Ga", 0.6667, 0.8333, 0.3832], ["Ga", 0.5, 0.0, 0.3832], ["Ga", 0.6667, 0.3333, 0.3832], ["Ga", 0.8333, 0.6667, 0.3832], ["Ga", 0.8333, 0.1667, 0.3832], ["N", 0.1667, 0.6667, 0.3693], ["N", 0.3333, 1.0, 0.3693], ["N", 0.1667, 0.1667, 0.3693], ["N", 0.3333, 0.5, 0.3693], ["N", 0.5, 0.8333, 0.3693], ["N", 0.5, 0.3333, 0.3693], ["N", 0.6667, 0.6667, 0.3693], ["N", 0.8333, 1.0, 0.3693], ["N", 0.6667, 0.1667, 0.3693], ["N", 0.8333, 0.5, 0.3693], ["N", 0.0, 0.8333, 0.3693], ["N", 1.0, 0.3333, 0.3693], ["H", 0.3333, 1.0, 0.3472], ["H", 0.1667, 0.1667, 0.3472], ["H", 0.3333, 0.5, 0.3472], ["H", 0.5, 0.8333, 0.3472], ["H", 0.6667, 0.6667, 0.3472], ["H", 0.6667, 0.1667, 0.3472], ["H", 0.8333, 0.5, 0.3472], ["H", 0.0, 0.8333, 0.3472], ["H", 1.0, 0.3333, 0.3472], ["Ga", 0.0057, 0.4988, 0.9981], ["Ga", 0.1569, 0.8334, 0.9997], ["Ga", 0.9982, 0.997, 0.0048], ["Ga", 0.1713, 0.3345, 0.0022], ["Ga", 0.3345, 0.6661, 0.9981], ["Ga", 0.3322, 0.164, 0.999], ["Ga", 0.4998, 0.4952, 0.9994], ["Ga", 0.6644, 0.828, 0.9997], ["Ga", 0.4917, 0.9949, 0.0004], ["Ga", 0.6654, 0.3337, 0.0014], ["Ga", 0.8322, 0.6614, 0.9984], ["Ga", 0.8318, 0.1651, 0.0025], ["N", 0.168, 0.6686, 0.0122], ["N", 0.3269, 0.9965, 0.0139], ["N", 0.1681, 0.1664, 0.0147], ["N", 0.3365, 0.5023, 0.0136], ["N", 0.4985, 0.8306, 0.0134], ["N", 0.4973, 0.3303, 0.0146], ["N", 0.6667, 0.6622, 0.0131], ["N", 0.8281, 0.9963, 0.0148], ["N", 0.6625, 0.1634, 0.0134], ["N", 0.8385, 0.4988, 0.013], ["N", 0.9921, 0.827, 0.0154], ["N", 0.0013, 0.3325, 0.0141], ["Ga", 0.1672, 0.6671, 0.0554], ["Ga", 0.3322, 0.9997, 0.0561], ["Ga", 0.1682, 0.1673, 0.0569], ["Ga", 0.3348, 0.5014, 0.0562], ["Ga", 0.4996, 0.8326, 0.0559], ["Ga", 0.4992, 0.333, 0.0564], ["Ga", 0.6672, 0.666, 0.0558], ["Ga", 0.8317, 0.9989, 0.057], ["Ga", 0.6655, 0.1661, 0.0564], ["Ga", 0.8348, 0.5007, 0.0558], ["Ga", 0.9989, 0.8313, 0.0571], ["Ga", 0.0004, 0.3341, 0.0566], ["N", 0.0, 0.5, 0.0702], ["N", 0.1667, 0.8333, 0.0702], ["N", 0.0, 0.0, 0.0702], ["N", 0.1667, 0.3333, 0.0702], ["N", 0.3333, 0.6667, 0.0702], ["N", 0.3333, 0.1667, 0.0702], ["N", 0.5, 0.5, 0.0702], ["N", 0.6667, 0.8333, 0.0702], ["N", 0.5, 0.0, 0.0702], ["N", 0.6667, 0.3333, 0.0702], ["N", 0.8333, 0.6667, 0.0702], ["N", 0.8333, 0.1667, 0.0702], ["Ga", 0.0, 0.5, 0.1126], ["Ga", 0.1667, 0.8333, 0.1126], ["Ga", 0.0, 0.0, 0.1126], ["Ga", 0.1667, 0.3333, 0.1126], ["Ga", 0.3333, 0.6667, 0.1126], ["Ga", 0.3333, 0.1667, 0.1126], ["Ga", 0.5, 0.5, 0.1126], ["Ga", 0.6667, 0.8333, 0.1126], ["Ga", 0.5, 0.0, 0.1126], ["Ga", 0.6667, 0.3333, 0.1126], ["Ga", 0.8333, 0.6667, 0.1126], ["Ga", 0.8333, 0.1667, 0.1126], ["N", 0.1667, 0.6667, 0.1265], ["N", 0.3333, 1.0, 0.1265], ["N", 0.1667, 0.1667, 0.1265], ["N", 0.3333, 0.5, 0.1265], ["N", 0.5, 0.8333, 0.1265], ["N", 0.5, 0.3333, 0.1265], ["N", 0.6667, 0.6667, 0.1265], ["N", 0.8333, 1.0, 0.1265], ["N", 0.6667, 0.1667, 0.1265], ["N", 0.8333, 0.5, 0.1265], ["N", 0.0, 0.8333, 0.1265], ["N", 1.0, 0.3333, 0.1265], ["Ga", 0.1667, 0.6667, 0.169], ["Ga", 0.3333, 1.0, 0.169], ["Ga", 0.1667, 0.1667, 0.169], ["Ga", 0.3333, 0.5, 0.169], ["Ga", 0.5, 0.8333, 0.169], ["Ga", 0.5, 0.3333, 0.169], ["Ga", 0.6667, 0.6667, 0.169], ["Ga", 0.8333, 1.0, 0.169], ["Ga", 0.6667, 0.1667, 0.169], ["Ga", 0.8333, 0.5, 0.169], ["Ga", 0.0, 0.8333, 0.169], ["Ga", 1.0, 0.3333, 0.169], ["N", 0.0, 0.5, 0.1828], ["N", 0.1667, 0.8333, 0.1828], ["N", 0.0, 0.0, 0.1828], ["N", 0.1667, 0.3333, 0.1828], ["N", 0.3333, 0.6667, 0.1828], ["N", 0.3333, 0.1667, 0.1828], ["N", 0.5, 0.5, 0.1828], ["N", 0.6667, 0.8333, 0.1828], ["N", 0.5, 0.0, 0.1828], ["N", 0.6667, 0.3333, 0.1828], ["N", 0.8333, 0.6667, 0.1828], ["N", 0.8333, 0.1667, 0.1828], ["Ga", 0.0, 0.5, 0.2253], ["Ga", 0.1667, 0.8333, 0.2253], ["Ga", 0.0, 0.0, 0.2253], ["Ga", 0.1667, 0.3333, 0.2253], ["Ga", 0.3333, 0.6667, 0.2253], ["Ga", 0.3333, 0.1667, 0.2253], ["Ga", 0.5, 0.5, 0.2253], ["Ga", 0.6667, 0.8333, 0.2253], ["Ga", 0.5, 0.0, 0.2253], ["Ga", 0.6667, 0.3333, 0.2253], ["Ga", 0.8333, 0.6667, 0.2253], ["Ga", 0.8333, 0.1667, 0.2253], ["N", 0.1667, 0.6667, 0.2392], ["N", 0.3333, 1.0, 0.2392], ["N", 0.1667, 0.1667, 0.2392], ["N", 0.3333, 0.5, 0.2392], ["N", 0.5, 0.8333, 0.2392], ["N", 0.5, 0.3333, 0.2392], ["N", 0.6667, 0.6667, 0.2392], ["N", 0.8333, 1.0, 0.2392], ["N", 0.6667, 0.1667, 0.2392], ["N", 0.8333, 0.5, 0.2392], ["N", 0.0, 0.8333, 0.2392], ["N", 1.0, 0.3333, 0.2392], ["H", 0.3333, 1.0, 0.2613], ["H", 0.1667, 0.1667, 0.2613], ["H", 0.3333, 0.5, 0.2613], ["H", 0.5, 0.8333, 0.2613], ["H", 0.6667, 0.6667, 0.2613], ["H", 0.6667, 0.1667, 0.2613], ["H", 0.8333, 0.5, 0.2613], ["H", 0.0, 0.8333, 0.2613], ["H", 1.0, 0.3333, 0.2613], ["O", 0.4687, 0.9742, 0.9605], ["O", 0.9491, 0.0266, 0.9124], ["O", 0.8738, 0.5296, 0.8716], ["Hf", 0.0751, 0.585, 0.8621], ["La", 0.6503, 0.1915, 0.6736], ["La", 0.1954, 0.8962, 0.6632], ["O", 0.5924, 0.6349, 0.7585], ["O", 0.8668, 0.3078, 0.7733], ["Hf", 0.1858, 0.9554, 0.8681], ["Hf", 0.7565, 0.1011, 0.7919], ["La", 0.2902, 0.2613, 0.6745], ["O", 0.6717, 0.164, 0.8222], ["O", 0.7596, 0.7556, 0.9114], ["O", 0.5303, 0.6261, 0.8553], ["O", 0.3444, 0.1351, 0.6462], ["O", 0.7013, 0.8927, 0.7915], ["O", 0.978, 0.3837, 0.8476], ["O", 0.0228, 0.565, 0.6462], ["O", 0.1087, 0.7781, 0.8459], ["La", 0.066, 0.0183, 0.7411], ["La", 0.3761, 0.2532, 0.8075], ["O", 0.2199, 0.8431, 0.7624], ["O", 0.7189, 0.664, 0.8118], ["Hf", 0.5943, 0.8417, 0.8679], ["Hf", 0.5406, 0.691, 0.8074], ["Hf", 0.4709, 0.8001, 0.674], ["O", 0.3241, 0.6579, 0.6463], ["O", 0.0257, 0.4913, 0.9575], ["O", 0.1517, 0.3327, 0.7631], ["O", 0.5935, 0.4949, 0.9053], ["O", 0.1647, 0.0849, 0.7847], ["O", 0.3914, 0.4928, 0.7977], ["La", 0.9403, 0.1384, 0.8693], ["La", 0.8432, 0.4669, 0.9295], ["Hf", 0.9473, 0.8476, 0.9354], ["O", 0.8275, 0.1727, 0.649], ["O", 0.6302, 0.2471, 0.9137], ["O", 0.584, 0.961, 0.7024], ["La", 0.7837, 0.4012, 0.822], ["Hf", 0.5642, 0.65, 0.9303], ["O", 0.1185, 0.8399, 0.9605], ["O", 0.6525, 0.8142, 0.9596], ["O", 0.8406, 0.6618, 0.9574], ["O", 0.9293, 0.138, 0.8154], ["O", 0.5362, 0.2198, 0.7172], ["La", 0.3997, 0.975, 0.7305], ["O", 0.7786, 0.88, 0.8537], ["O", 0.3483, 0.1728, 0.9593], ["O", 0.0642, 0.0228, 0.8526], ["La", 0.1382, 0.3806, 0.8127], ["O", 0.8424, 0.1612, 0.9615], ["O", 0.687, 0.0443, 0.8809], ["O", 0.0632, 0.2037, 0.7057], ["O", 0.1112, 0.4977, 0.7266], ["La", 0.2728, 0.8297, 0.9313], ["O", 0.059, 0.014, 0.6475], ["Hf", 0.984, 0.2792, 0.7374], ["O", 0.2202, 0.0202, 0.7035], ["O", 0.8777, 0.0771, 0.7527], ["O", 0.6786, 0.3764, 0.6489], ["La", 0.3472, 0.5445, 0.7477], ["La", 0.7594, 0.6567, 0.867], ["La", 0.881, 0.0152, 0.6714], ["O", 0.0366, 0.3062, 0.911], ["Hf", 0.0076, 0.1688, 0.9435], ["O", 0.494, 0.8268, 0.8317], ["O", 0.3381, 0.053, 0.835], ["O", 0.8517, 0.7158, 0.6482], ["La", 0.6478, 0.0139, 0.933], ["La", 0.5407, 0.1558, 0.8694], ["O", 0.7834, 0.5154, 0.7336], ["O", 0.9063, 0.7959, 0.7612], ["O", 0.0648, 0.8396, 0.9034], ["O", 0.3781, 0.2329, 0.8957], ["Hf", 0.7433, 0.5991, 0.7714], ["O", 0.9118, 0.5794, 0.79], ["O", 0.5524, 0.3719, 0.8466], ["O", 0.2628, 0.3191, 0.8454], ["O", 0.1642, 0.3306, 0.6477], ["O", 0.517, 0.787, 0.9083], ["O", 0.4653, 0.965, 0.6486], ["O", 0.8124, 0.8419, 0.7049], ["La", 0.1306, 0.4957, 0.6739], ["O", 0.1755, 0.3349, 0.9612], ["O", 0.2865, 0.7908, 0.6941], ["O", 0.199, 0.6091, 0.8271], ["O", 0.5029, 0.4859, 0.9589], ["Hf", 0.4966, 0.3091, 0.9349], ["O", 0.6659, 0.3552, 0.962], ["La", 0.3062, 0.8344, 0.8095], ["La", 0.6843, 0.6104, 0.6791], ["Hf", 0.4171, 0.4096, 0.8747], ["O", 0.4213, 0.7384, 0.7749], ["O", 0.9984, 0.0028, 0.9648], ["Hf", 0.6945, 0.2994, 0.7455], ["O", 0.3261, 0.6497, 0.9572], ["O", 0.3574, 0.4981, 0.9083], ["O", 0.8233, 0.2838, 0.7145], ["O", 0.6452, 0.8252, 0.6505], ["O", 0.3542, 0.9545, 0.8886], ["O", 0.6236, 0.3743, 0.7802], ["O", 0.4787, 0.4721, 0.6514], ["Hf", 0.1952, 0.4873, 0.9314], ["La", 0.6691, 0.861, 0.7388], ["O", 0.4765, 0.6624, 0.7029], ["La", 0.0325, 0.6408, 0.7478], ["La", 0.9355, 0.9275, 0.8099], ["O", 0.1509, 0.6034, 0.902], ["O", 0.6075, 0.0892, 0.7612]]}, "structure_after_r2scan": {"lattice_angstrom": [[9.567, 5.524, 0.0], [-9.567, 5.524, 0.0], [0.0, 0.0, 46.114]], "sites_fractional": [["Ga", 0.9993, 0.5111, 0.6087], ["Ga", 0.1662, 0.8295, 0.5949], ["Ga", 0.0136, 0.0053, 0.6085], ["Ga", 0.1665, 0.3354, 0.608], ["Ga", 0.3356, 0.6652, 0.6071], ["Ga", 0.339, 0.1675, 0.6072], ["Ga", 0.4954, 0.4955, 0.6116], ["Ga", 0.6645, 0.8306, 0.6102], ["Ga", 0.4973, 0.995, 0.609], ["Ga", 0.6693, 0.3449, 0.61], ["Ga", 0.8345, 0.6709, 0.6105], ["Ga", 0.8335, 0.1725, 0.6097], ["N", 0.1707, 0.665, 0.5919], ["N", 0.3347, 0.999, 0.5929], ["N", 0.1732, 0.1718, 0.5937], ["N", 0.3346, 0.4991, 0.5942], ["N", 0.5023, 0.8336, 0.5941], ["N", 0.5012, 0.3355, 0.5944], ["N", 0.6635, 0.6644, 0.596], ["N", 0.8381, 0.0016, 0.5972], ["N", 0.6633, 0.1687, 0.5961], ["N", 0.8346, 0.5075, 0.5941], ["N", 0.0005, 0.8347, 0.5933], ["N", 0.9993, 0.3399, 0.5953], ["Ga", 0.1671, 0.6622, 0.55], ["Ga", 0.3376, 0.0038, 0.5505], ["Ga", 0.1677, 0.1679, 0.552], ["Ga", 0.3345, 0.4992, 0.5524], ["Ga", 0.5009, 0.8336, 0.5522], ["Ga", 0.5012, 0.3353, 0.5526], ["Ga", 0.665, 0.6655, 0.5535], ["Ga", 0.8332, 0.0001, 0.5535], ["Ga", 0.6665, 0.1679, 0.5533], ["Ga", 0.833, 0.5009, 0.5524], ["Ga", 0.9954, 0.8331, 0.5507], ["Ga", 0.9998, 0.334, 0.5528], ["N", 0.0, 0.5, 0.5382], ["N", 0.1667, 0.8333, 0.5382], ["N", 0.0, 0.0, 0.5382], ["N", 0.1667, 0.3333, 0.5382], ["N", 0.3333, 0.6667, 0.5382], ["N", 0.3333, 0.1667, 0.5382], ["N", 0.5, 0.5, 0.5382], ["N", 0.6667, 0.8333, 0.5382], ["N", 0.5, 0.0, 0.5382], ["N", 0.6667, 0.3333, 0.5382], ["N", 0.8333, 0.6667, 0.5382], ["N", 0.8333, 0.1667, 0.5382], ["Ga", 0.0, 0.5, 0.4958], ["Ga", 0.1667, 0.8333, 0.4958], ["Ga", 0.0, 0.0, 0.4958], ["Ga", 0.1667, 0.3333, 0.4958], ["Ga", 0.3333, 0.6667, 0.4958], ["Ga", 0.3333, 0.1667, 0.4958], ["Ga", 0.5, 0.5, 0.4958], ["Ga", 0.6667, 0.8333, 0.4958], ["Ga", 0.5, 0.0, 0.4958], ["Ga", 0.6667, 0.3333, 0.4958], ["Ga", 0.8333, 0.6667, 0.4958], ["Ga", 0.8333, 0.1667, 0.4958], ["N", 0.1667, 0.6667, 0.4819], ["N", 0.3333, 1.0, 0.4819], ["N", 0.1667, 0.1667, 0.4819], ["N", 0.3333, 0.5, 0.4819], ["N", 0.5, 0.8333, 0.4819], ["N", 0.5, 0.3333, 0.4819], ["N", 0.6667, 0.6667, 0.4819], ["N", 0.8333, 1.0, 0.4819], ["N", 0.6667, 0.1667, 0.4819], ["N", 0.8333, 0.5, 0.4819], ["N", 0.0, 0.8333, 0.4819], ["N", 1.0, 0.3333, 0.4819], ["Ga", 0.1667, 0.6667, 0.4395], ["Ga", 0.3333, 1.0, 0.4395], ["Ga", 0.1667, 0.1667, 0.4395], ["Ga", 0.3333, 0.5, 0.4395], ["Ga", 0.5, 0.8333, 0.4395], ["Ga", 0.5, 0.3333, 0.4395], ["Ga", 0.6667, 0.6667, 0.4395], ["Ga", 0.8333, 1.0, 0.4395], ["Ga", 0.6667, 0.1667, 0.4395], ["Ga", 0.8333, 0.5, 0.4395], ["Ga", 0.0, 0.8333, 0.4395], ["Ga", 1.0, 0.3333, 0.4395], ["N", 0.0, 0.5, 0.4256], ["N", 0.1667, 0.8333, 0.4256], ["N", 0.0, 0.0, 0.4256], ["N", 0.1667, 0.3333, 0.4256], ["N", 0.3333, 0.6667, 0.4256], ["N", 0.3333, 0.1667, 0.4256], ["N", 0.5, 0.5, 0.4256], ["N", 0.6667, 0.8333, 0.4256], ["N", 0.5, 0.0, 0.4256], ["N", 0.6667, 0.3333, 0.4256], ["N", 0.8333, 0.6667, 0.4256], ["N", 0.8333, 0.1667, 0.4256], ["Ga", 0.0, 0.5, 0.3832], ["Ga", 0.1667, 0.8333, 0.3832], ["Ga", 0.0, 0.0, 0.3832], ["Ga", 0.1667, 0.3333, 0.3832], ["Ga", 0.3333, 0.6667, 0.3832], ["Ga", 0.3333, 0.1667, 0.3832], ["Ga", 0.5, 0.5, 0.3832], ["Ga", 0.6667, 0.8333, 0.3832], ["Ga", 0.5, 0.0, 0.3832], ["Ga", 0.6667, 0.3333, 0.3832], ["Ga", 0.8333, 0.6667, 0.3832], ["Ga", 0.8333, 0.1667, 0.3832], ["N", 0.1667, 0.6667, 0.3693], ["N", 0.3333, 1.0, 0.3693], ["N", 0.1667, 0.1667, 0.3693], ["N", 0.3333, 0.5, 0.3693], ["N", 0.5, 0.8333, 0.3693], ["N", 0.5, 0.3333, 0.3693], ["N", 0.6667, 0.6667, 0.3693], ["N", 0.8333, 1.0, 0.3693], ["N", 0.6667, 0.1667, 0.3693], ["N", 0.8333, 0.5, 0.3693], ["N", 0.0, 0.8333, 0.3693], ["N", 1.0, 0.3333, 0.3693], ["H", 0.3333, 1.0, 0.3472], ["H", 0.1667, 0.1667, 0.3472], ["H", 0.3333, 0.5, 0.3472], ["H", 0.5, 0.8333, 0.3472], ["H", 0.6667, 0.6667, 0.3472], ["H", 0.6667, 0.1667, 0.3472], ["H", 0.8333, 0.5, 0.3472], ["H", 0.0, 0.8333, 0.3472], ["H", 1.0, 0.3333, 0.3472], ["Ga", 0.0047, 0.4992, 0.998], ["Ga", 0.157, 0.8335, 0.9999], ["Ga", 0.9996, 0.9986, 0.0046], ["Ga", 0.1712, 0.3352, 0.0022], ["Ga", 0.3338, 0.6666, 0.9982], ["Ga", 0.3328, 0.1649, 0.9992], ["Ga", 0.4997, 0.4959, 0.9994], ["Ga", 0.6645, 0.8279, 0.9996], ["Ga", 0.4919, 0.9952, 0.0002], ["Ga", 0.6654, 0.3353, 0.0012], ["Ga", 0.8327, 0.6628, 0.9986], ["Ga", 0.8313, 0.1659, 0.0028], ["N", 0.1675, 0.6685, 0.0125], ["N", 0.3275, 0.9971, 0.014], ["N", 0.169, 0.1677, 0.0149], ["N", 0.3364, 0.5029, 0.0138], ["N", 0.4988, 0.831, 0.0135], ["N", 0.4976, 0.3314, 0.0147], ["N", 0.6666, 0.6625, 0.0134], ["N", 0.8288, 0.9969, 0.0148], ["N", 0.6622, 0.1644, 0.0135], ["N", 0.8385, 0.4998, 0.0133], ["N", 0.9927, 0.8287, 0.0155], ["N", 0.0012, 0.3331, 0.0143], ["Ga", 0.167, 0.667, 0.0553], ["Ga", 0.3323, 0.9998, 0.056], ["Ga", 0.1683, 0.1675, 0.0568], ["Ga", 0.3348, 0.5015, 0.0561], ["Ga", 0.4996, 0.8326, 0.0558], ["Ga", 0.4993, 0.3333, 0.0564], ["Ga", 0.6671, 0.666, 0.0557], ["Ga", 0.8317, 0.9988, 0.0569], ["Ga", 0.6652, 0.1663, 0.0562], ["Ga", 0.8349, 0.5008, 0.0557], ["Ga", 0.9989, 0.8315, 0.057], ["Ga", 0.0005, 0.3343, 0.0565], ["N", 0.0, 0.5, 0.0702], ["N", 0.1667, 0.8333, 0.0702], ["N", 0.0, 0.0, 0.0702], ["N", 0.1667, 0.3333, 0.0702], ["N", 0.3333, 0.6667, 0.0702], ["N", 0.3333, 0.1667, 0.0702], ["N", 0.5, 0.5, 0.0702], ["N", 0.6667, 0.8333, 0.0702], ["N", 0.5, 0.0, 0.0702], ["N", 0.6667, 0.3333, 0.0702], ["N", 0.8333, 0.6667, 0.0702], ["N", 0.8333, 0.1667, 0.0702], ["Ga", 0.0, 0.5, 0.1126], ["Ga", 0.1667, 0.8333, 0.1126], ["Ga", 0.0, 0.0, 0.1126], ["Ga", 0.1667, 0.3333, 0.1126], ["Ga", 0.3333, 0.6667, 0.1126], ["Ga", 0.3333, 0.1667, 0.1126], ["Ga", 0.5, 0.5, 0.1126], ["Ga", 0.6667, 0.8333, 0.1126], ["Ga", 0.5, 0.0, 0.1126], ["Ga", 0.6667, 0.3333, 0.1126], ["Ga", 0.8333, 0.6667, 0.1126], ["Ga", 0.8333, 0.1667, 0.1126], ["N", 0.1667, 0.6667, 0.1265], ["N", 0.3333, 1.0, 0.1265], ["N", 0.1667, 0.1667, 0.1265], ["N", 0.3333, 0.5, 0.1265], ["N", 0.5, 0.8333, 0.1265], ["N", 0.5, 0.3333, 0.1265], ["N", 0.6667, 0.6667, 0.1265], ["N", 0.8333, 1.0, 0.1265], ["N", 0.6667, 0.1667, 0.1265], ["N", 0.8333, 0.5, 0.1265], ["N", 0.0, 0.8333, 0.1265], ["N", 1.0, 0.3333, 0.1265], ["Ga", 0.1667, 0.6667, 0.169], ["Ga", 0.3333, 1.0, 0.169], ["Ga", 0.1667, 0.1667, 0.169], ["Ga", 0.3333, 0.5, 0.169], ["Ga", 0.5, 0.8333, 0.169], ["Ga", 0.5, 0.3333, 0.169], ["Ga", 0.6667, 0.6667, 0.169], ["Ga", 0.8333, 1.0, 0.169], ["Ga", 0.6667, 0.1667, 0.169], ["Ga", 0.8333, 0.5, 0.169], ["Ga", 0.0, 0.8333, 0.169], ["Ga", 1.0, 0.3333, 0.169], ["N", 0.0, 0.5, 0.1828], ["N", 0.1667, 0.8333, 0.1828], ["N", 0.0, 0.0, 0.1828], ["N", 0.1667, 0.3333, 0.1828], ["N", 0.3333, 0.6667, 0.1828], ["N", 0.3333, 0.1667, 0.1828], ["N", 0.5, 0.5, 0.1828], ["N", 0.6667, 0.8333, 0.1828], ["N", 0.5, 0.0, 0.1828], ["N", 0.6667, 0.3333, 0.1828], ["N", 0.8333, 0.6667, 0.1828], ["N", 0.8333, 0.1667, 0.1828], ["Ga", 0.0, 0.5, 0.2253], ["Ga", 0.1667, 0.8333, 0.2253], ["Ga", 0.0, 0.0, 0.2253], ["Ga", 0.1667, 0.3333, 0.2253], ["Ga", 0.3333, 0.6667, 0.2253], ["Ga", 0.3333, 0.1667, 0.2253], ["Ga", 0.5, 0.5, 0.2253], ["Ga", 0.6667, 0.8333, 0.2253], ["Ga", 0.5, 0.0, 0.2253], ["Ga", 0.6667, 0.3333, 0.2253], ["Ga", 0.8333, 0.6667, 0.2253], ["Ga", 0.8333, 0.1667, 0.2253], ["N", 0.1667, 0.6667, 0.2392], ["N", 0.3333, 1.0, 0.2392], ["N", 0.1667, 0.1667, 0.2392], ["N", 0.3333, 0.5, 0.2392], ["N", 0.5, 0.8333, 0.2392], ["N", 0.5, 0.3333, 0.2392], ["N", 0.6667, 0.6667, 0.2392], ["N", 0.8333, 1.0, 0.2392], ["N", 0.6667, 0.1667, 0.2392], ["N", 0.8333, 0.5, 0.2392], ["N", 0.0, 0.8333, 0.2392], ["N", 1.0, 0.3333, 0.2392], ["H", 0.3333, 1.0, 0.2613], ["H", 0.1667, 0.1667, 0.2613], ["H", 0.3333, 0.5, 0.2613], ["H", 0.5, 0.8333, 0.2613], ["H", 0.6667, 0.6667, 0.2613], ["H", 0.6667, 0.1667, 0.2613], ["H", 0.8333, 0.5, 0.2613], ["H", 0.0, 0.8333, 0.2613], ["H", 1.0, 0.3333, 0.2613], ["O", 0.4696, 0.9725, 0.9606], ["O", 0.9235, 0.0213, 0.914], ["O", 0.8735, 0.5328, 0.8725], ["Hf", 0.0735, 0.5863, 0.8626], ["La", 0.6445, 0.1903, 0.6737], ["La", 0.1962, 0.8944, 0.6625], ["O", 0.5886, 0.6398, 0.7597], ["O", 0.8608, 0.3101, 0.7729], ["Hf", 0.1851, 0.9588, 0.8679], ["Hf", 0.7525, 0.1054, 0.7917], ["La", 0.2838, 0.2557, 0.6745], ["O", 0.6728, 0.1692, 0.8227], ["O", 0.7624, 0.7485, 0.9115], ["O", 0.5254, 0.6262, 0.8553], ["O", 0.3495, 0.1377, 0.6463], ["O", 0.6951, 0.8972, 0.7917], ["O", 0.9758, 0.3854, 0.8485], ["O", 0.0275, 0.58, 0.6459], ["O", 0.1047, 0.779, 0.8467], ["La", 0.0634, 0.0189, 0.7408], ["La", 0.3762, 0.2575, 0.8072], ["O", 0.2123, 0.8494, 0.7616], ["O", 0.7172, 0.6672, 0.8117], ["Hf", 0.5864, 0.84, 0.8672], ["Hf", 0.5362, 0.6916, 0.8065], ["Hf", 0.4686, 0.7988, 0.6743], ["O", 0.3227, 0.6553, 0.6464], ["O", 0.0212, 0.4905, 0.9577], ["O", 0.1449, 0.3424, 0.7634], ["O", 0.5911, 0.4923, 0.9056], ["O", 0.1627, 0.0934, 0.7844], ["O", 0.3879, 0.4933, 0.7974], ["La", 0.9319, 0.137, 0.8694], ["La", 0.8424, 0.4699, 0.9287], ["Hf", 0.9456, 0.8511, 0.9355], ["O", 0.8257, 0.1753, 0.6493], ["O", 0.6303, 0.2472, 0.914], ["O", 0.5816, 0.9606, 0.7023], ["La", 0.7865, 0.4065, 0.8213], ["Hf", 0.5663, 0.6487, 0.9301], ["O", 0.1181, 0.8389, 0.9611], ["O", 0.6553, 0.8121, 0.9597], ["O", 0.8415, 0.6662, 0.9581], ["O", 0.9244, 0.1415, 0.8156], ["O", 0.5305, 0.2228, 0.717], ["La", 0.3953, 0.9748, 0.7303], ["O", 0.7715, 0.881, 0.8536], ["O", 0.351, 0.1748, 0.9599], ["O", 0.0575, 0.0211, 0.8534], ["La", 0.1365, 0.3817, 0.8132], ["O", 0.8394, 0.1611, 0.9621], ["O", 0.6802, 0.043, 0.8807], ["O", 0.0622, 0.2072, 0.706], ["O", 0.1067, 0.4998, 0.7252], ["La", 0.271, 0.8326, 0.931], ["O", 0.0624, 0.0184, 0.6475], ["Hf", 0.9791, 0.2818, 0.7373], ["O", 0.2166, 0.0175, 0.7028], ["O", 0.8756, 0.0808, 0.753], ["O", 0.6835, 0.3778, 0.6488], ["La", 0.3428, 0.5468, 0.7471], ["La", 0.755, 0.6563, 0.866], ["La", 0.8793, 0.0151, 0.671], ["O", 0.0367, 0.307, 0.9111], ["Hf", 0.0035, 0.1708, 0.9436], ["O", 0.4862, 0.8257, 0.8311], ["O", 0.3353, 0.0538, 0.8346], ["O", 0.8489, 0.7205, 0.6484], ["La", 0.6486, 0.0117, 0.9322], ["La", 0.5393, 0.1573, 0.8691], ["O", 0.7776, 0.5205, 0.7327], ["O", 0.9001, 0.8017, 0.7614], ["O", 0.0715, 0.8541, 0.9045], ["O", 0.3745, 0.2322, 0.8959], ["Hf", 0.7412, 0.6034, 0.7711], ["O", 0.9122, 0.5848, 0.7886], ["O", 0.5534, 0.3764, 0.8471], ["O", 0.262, 0.3198, 0.8456], ["O", 0.1602, 0.3296, 0.6477], ["O", 0.519, 0.7853, 0.9083], ["O", 0.4632, 0.963, 0.6484], ["O", 0.8156, 0.8473, 0.7051], ["La", 0.1228, 0.4927, 0.6735], ["O", 0.1734, 0.336, 0.9615], ["O", 0.284, 0.7885, 0.694], ["O", 0.1954, 0.6101, 0.8275], ["O", 0.5011, 0.4868, 0.9592], ["Hf", 0.4963, 0.3091, 0.9346], ["O", 0.6659, 0.3602, 0.9621], ["La", 0.2981, 0.8339, 0.8091], ["La", 0.6808, 0.6126, 0.6797], ["Hf", 0.4157, 0.4097, 0.8746], ["O", 0.413, 0.7389, 0.7741], ["O", 0.0044, 0.0092, 0.9648], ["Hf", 0.6892, 0.3017, 0.7451], ["O", 0.3223, 0.6492, 0.9577], ["O", 0.3565, 0.4971, 0.9087], ["O", 0.8179, 0.2865, 0.7142], ["O", 0.6434, 0.827, 0.6505], ["O", 0.3539, 0.9541, 0.8881], ["O", 0.623, 0.3794, 0.7801], ["O", 0.4784, 0.471, 0.6514], ["Hf", 0.1955, 0.4882, 0.9313], ["La", 0.6699, 0.8648, 0.7389], ["O", 0.4795, 0.6625, 0.7025], ["La", 0.028, 0.6453, 0.7457], ["La", 0.9309, 0.9322, 0.8098], ["O", 0.1487, 0.6045, 0.9025], ["O", 0.6003, 0.093, 0.7615]]}, "definitions": "The barrier for holes is the channel's valence edge less the insulator's, and that for electrons is the insulator's conduction edge less the channel's. By our own rule, the glass's valence edge passes over one filled level for every 20 anions, which in oxides usually puts it 0.2 to 0.7 eV under the highest, and with nitrogen can put it further. Its conduction edge passes over up to as many empty levels that are spread over fewer than ten atoms.", "run_times": ["r²SCAN and HSE06 on the channel's crystal (4 atoms): 11 s on 16 vCPUs (Intel Xeon).", "melt, quench and vibrations of the glass with PET-MAD, 6 runs (100 atoms): 1,805 to 3,463 s each on 4 vCPUs (AMD EPYC).", "r²SCAN relaxation of the glass in the DFT code, 6 runs (100 atoms): 272 to 474 s each on 16 vCPUs (AMD EPYC, Intel Xeon).", "levels of the glass in the DFT code, once with HSE06 and twice with dielectric-dependent PBE0, 6 runs (100 atoms): 453 to 999 s each on 16 vCPUs (AMD EPYC, Intel Xeon).", "melt and quench of the insulator on the channel with PET-MAD, 10 runs (277 atoms): 908 to 1,810 s each on 16 vCPUs (AMD EPYC, Intel Xeon).", "r²SCAN relaxation of the stack in the DFT code, 10 runs (367 atoms): 410 to 1,238 s each on 16 vCPUs (AMD EPYC, Intel Xeon)."]}